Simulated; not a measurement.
{"formula": "CsCu2TcBr8", "space_group": "C2/m", "property": "orbital make-up of the electronic states", "method": {"name": "r²SCAN+U+rVV10 (U = 3 eV on Cu), with Löwdin's projections of the states", "program": "our DFT code", "known_error": "In our tests on eleven compounds of Cr to Ni, VASP's U, which acts on other orbitals than our DFT code's, gave the d states 1 to 9 points more of the valence edge, in one made the lowest empty state another band's, and moved the d states' centre up by up to 0.4 eV and the anion's p down by up to 0.6 in the five where those were compared, while another choice of orbitals often changes a share by 10 to 60% of itself."}, "notes": ["Our DFT code projects the states on free atoms' orbitals, made orthogonal by Löwdin's method, and our own script averages over energy, so counts and shares are approximate.", "A shell's centre is the mean energy of the middle 80% of its filled states, over all its element's atoms, and its marks are the means around their 10% and 90% points. Its count includes its share of the bonds, so a formally empty shell has one too.", "Energies are from the valence-band top, and states are counted down to −12 eV, or −17 for Cs 5p and Br 4p. A shell may have gaps between its marks, so its centre is a mean and needn't be a level. Weight in a distant band can pull a mark far out, and the centre too.", "The U lowers the filled states of the shell that it acts on and raises the empty ones, so these figures depend on its size.", "The shares of the highest filled and the lowest empty state are means over any states that are degenerate with them. Those within 0.3 eV can differ, since a flatter band nearby can outweigh that state.", "The rest of the states lies in shells that aren't named, such as most elements' outer s, or in no orbital, as between the atoms. Most metals' empty p shells aren't projected on, so their neighbours' counts and shares take in part of that weight.", "The empty d shell of Cs isn't projected on, so the other atoms' shares take in part of that weight.", "These states are calculated without spin–orbit coupling, which would split Br 4p and Cs 5p.", "The remaining notes are on the crystal's structure and ground state.", "r²SCAN+U+rVV10 can choose the wrong magnetic order, or give one to a crystal that really has none."], "caution": "The crystal's structure or ground state is in some doubt; see the notes after the results.", "values": {"filled_shells": {"Cs 5p": {"electrons_per_atom": 6.0, "centre_eV": -7.37, "lower_mark_eV": -7.4, "upper_mark_eV": -7.3}, "Cu 3d": {"electrons_per_atom": 9.8, "centre_eV": -1.67, "lower_mark_eV": -3.3, "upper_mark_eV": -0.4}, "Tc 4d": {"electrons_per_atom": 5.4, "centre_eV": -3.02, "lower_mark_eV": -4.7, "upper_mark_eV": -0.6}, "Br 4p": {"electrons_per_atom": 5.4, "centre_eV": -2.44, "lower_mark_eV": -4.4, "upper_mark_eV": -0.5}}, "shares_within_0.3_eV_of_the_valence_band_top_percent": {"Br 4p": 61, "Cu 3d": 31, "Tc 4d": 7, "the rest": 1}, "shares_within_0.3_eV_of_the_conduction_band_bottom_percent": {"Br 4p": 82, "Cu 3d": 13, "Tc 4d": 3, "the rest": 2}, "shares_of_the_highest_filled_state_percent": {"Br 4p": 69, "Cu 3d": 23, "Tc 4d": 6, "the rest": 1}, "shares_of_the_lowest_empty_state_percent": {"Br 4p": 76, "Cu 3d": 10, "Tc 4d": 10, "the rest": 3}}, "structure": {"cell": {"a": 10.689, "b": 7.173, "c": 9.607, "beta": 106.83}, "sites": [["Cs", "2a", 0, 0, 0], ["Cu", "4i", 0.3984, 0, 0.6899], ["Tc", "2c", 0, 0, 0.5], ["Br", "4i", 0.2253, 0, 0.469], ["Br", "4i", 0.3553, 0, 0.9155], ["Br", "8j", 0.0625, 0.247, 0.6946]], "relaxed_in": "r²SCAN+U+rVV10 (U = 3 eV on Cu)", "starting_structure": "a calculated one from the Alexandria database"}, "ground_state": {"method": "r²SCAN+U+rVV10", "program": "our DFT code", "energy_above_hull_meV_per_atom": 76, "magnetic_order": "antiferromagnetic"}, "notes_on_the_results": {"notes": ["The highest energy at which Cs 5p holds most of the states is −7.29 eV, and the next band begins 2.05 eV above that.", "The remaining notes are on the crystal's structure and ground state.", "The crystal has moments on Tc, which has no U, and in our tests on such compounds the gap in r²SCAN+U+rVV10 was typically a third of HSE06's."]}, "run_times": {"this_property": ["Our DFT code, r²SCAN+U+rVV10 single point with density of states (24 atoms, 48 k-points, 288-point k-mesh for the density of states, spin-polarised): 2.4 min on 16 vCPUs (Intel Xeon)."]}}